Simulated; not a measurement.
{"material": "amorphous W₆₄Ta₃₆", "family": "amorphous metals", "design": {"base": "Ta", "second": "W", "second_percent": 64, "third": null, "third_percent": 0, "fourth": null, "fourth_percent": 0}, "nominal_atomic_percent": {"Ta": 36.0, "W": 64.0}, "method": "One cell of this glass, which learned potentials quenched from the melt and DFT then relaxed. One cell's values scatter about the glass's. So fast a quench leaves more disorder than a real glass has, and the composition may really crystallise or unmix. VASP then calculated the cells in r²SCAN at one k-point, without spin. A cell counts as relaxed if no force is over 0.15 eV/Å. For the moduli, our DFT code relaxed the atoms of this cell further, to a tolerance of 0.01 eV/Å, in r²SCAN at one k-point, at VASP's volume and with spin treated as in VASP. No atom moved by more than 0.02 Å. Our DFT code then relaxed the atoms again under each of six strains, at ±1%. A cell gives no moduli if an atom then moves by over 0.15 Å. One k-point is coarse for a metal, so a finer mesh could move the moduli either way. The moduli are Voigt's averages, an upper bound. Neighbours are counted within the mean of their solid-angle shells, and their means are over the atoms. The mean bond length is over all those pairs. The check against measurements used each kind of bond's median instead, and not this mean. The formation energy is from the elements' crystals and molecules, whose runs had their own cutoff and k-meshes, with no correction.", "check_against_measurements": {"summary": "Against measurements on amorphous metals, this method's mean error, and its root-mean-square error in a change, were: density 3% high and 9% (31 cases); Young's modulus 9% low and 17% (58 cases, and 2 with no value). Over amorphous materials of all sorts, they were 1% high and 2% for 50 bond lengths, and 1% high and 13% for 53 coordination numbers. No formation energy or thermal conductivity was compared. Magnetisations were compared almost only for alloys rich in Fe, Co and Ni. The spins start parallel, so a dilute alloy can keep a moment here and really be no ferromagnet, as Co₄₅Y₅₅ did, with 0.12 T. Moduli for which DFT relaxed the atoms under strain, as here, weren't compared with measurements. In those that were, a learned potential proposed how the atoms shift, which relaxes them less fully, and so gives stiffer values. So this record's method is probably further below measured moduli, on average, than that comparison shows.", "properties": {"density": {"bar": "missed, with an error in a change of 9%, against a bar of 5.5% and 80% for predicting no change", "least_change_taken_as_resolved": "10%"}, "Young's modulus": {"bar": "unchecked", "least_change_taken_as_resolved": "22%"}}}, "atoms_in_the_cell": {"Ta": 36, "W": 64}, "density_g_per_cm3": 17.56, "youngs_modulus_gpa": 158.287, "mean_coordination": 12.58, "mean_bond_length_angstrom": 2.941, "formation_energy_ev_per_atom": 0.265, "bulk_modulus_gpa": 243.02, "shear_modulus_gpa": 56.879, "failures": [], "structure_from_the_learned_potential": {"cubic_cell_side_angstrom": 11.988, "positions_angstrom": {"Ta": [[9.89, 2.293, 7.666], [0.392, 8.162, 11.544], [7.458, 7.402, 1.556], [0.847, 10.392, 9.229], [2.2, 11.348, 6.794], [2.582, 3.417, 0.653], [8.642, 11.632, 0.212], [8.166, 10.557, 9.648], [7.857, 9.036, 7.268], [1.046, 1.749, 8.226], [7.563, 6.308, 6.42], [8.586, 1.579, 10.125], [8.671, 4.605, 8.981], [11.731, 3.097, 5.553], [5.296, 8.274, 6.179], [0.313, 10.403, 4.512], [10.66, 1.624, 0.795], [10.851, 5.924, 10.58], [0.578, 9.311, 2.004], [9.521, 10.65, 4.836], [1.084, 1.137, 11.004], [5.361, 9.076, 2.75], [6.058, 6.463, 3.84], [3.052, 10.895, 2.627], [9.607, 3.387, 2.988], [2.268, 6.188, 11.455], [4.278, 2.931, 5.346], [5.52, 3.826, 7.863], [1.806, 1.336, 4.939], [5.969, 0.263, 11.092], [1.03, 7.009, 8.846], [11.07, 2.953, 10.185], [4.435, 4.765, 10.618], [6.428, 2.046, 3.503], [3.755, 2.207, 9.975], [5.87, 11.877, 1.901]], "W": [[2.937, 8.155, 1.264], [7.121, 4.511, 2.123], [11.138, 1.01, 3.791], [3.533, 7.144, 3.834], [4.666, 5.913, 1.295], [3.485, 0.704, 0.373], [9.681, 4.678, 5.967], [8.711, 6.004, 3.775], [11.346, 5.498, 3.551], [3.818, 1.414, 7.355], [8.166, 7.644, 10.382], [2.923, 8.679, 10.391], [0.544, 8.727, 6.783], [0.904, 7.544, 4.126], [11.345, 10.863, 11.658], [9.674, 8.817, 0.284], [6.566, 3.215, 10.315], [10.561, 10.943, 2.192], [0.702, 3.035, 2.813], [7.702, 8.472, 4.459], [11.914, 4.436, 0.713], [11.401, 0.294, 6.477], [2.55, 6.959, 6.357], [1.919, 10.567, 11.918], [10.174, 7.743, 5.468], [3.451, 11.524, 9.55], [7.07, 3.997, 5.079], [0.142, 5.912, 6.188], [7.093, 5.446, 11.609], [9.784, 6.081, 1.211], [9.177, 3.929, 11.857], [10.338, 10.043, 7.334], [10.678, 0.152, 9.424], [6.916, 11.138, 4.84], [3.106, 9.127, 7.857], [7.645, 2.119, 0.862], [2.353, 4.147, 7.355], [6.409, 6.357, 8.881], [4.448, 4.322, 3.216], [6.89, 9.607, 11.976], [11.56, 4.468, 8.146], [4.455, 0.025, 4.787], [1.574, 4.124, 9.974], [2.096, 4.674, 4.662], [10.033, 6.891, 7.949], [5.156, 2.84, 0.766], [2.998, 9.521, 5.064], [4.426, 10.152, 0.093], [6.437, 1.512, 6.26], [8.95, 1.64, 5.219], [5.213, 7.473, 11.355], [5.352, 10.855, 7.254], [4.707, 5.56, 6.004], [3.529, 1.779, 2.856], [10.177, 8.258, 2.945], [1.84, 5.716, 2.2], [6.192, 1.013, 8.702], [1.0, 0.436, 1.856], [3.803, 6.628, 8.741], [5.565, 9.263, 9.393], [10.559, 8.88, 9.58], [8.025, 10.005, 2.393], [8.43, 11.915, 7.294], [8.612, 0.579, 2.836]]}}, "structure_relaxed_by_dft": {"cubic_cell_side_angstrom": 12.001, "positions_angstrom": {"Ta": [[9.941, 2.311, 7.701], [0.443, 8.166, 11.489], [7.478, 7.407, 1.597], [0.867, 10.365, 9.24], [2.227, 11.4, 6.79], [2.549, 3.423, 0.641], [8.707, 11.62, 0.191], [8.137, 10.582, 9.613], [7.813, 9.061, 7.272], [1.046, 1.826, 8.21], [7.528, 6.282, 6.406], [8.639, 1.601, 10.123], [8.714, 4.552, 9.038], [11.722, 3.143, 5.597], [5.299, 8.282, 6.169], [0.443, 10.53, 4.421], [10.713, 1.638, 0.867], [10.864, 5.903, 10.628], [0.609, 9.266, 1.959], [9.544, 10.65, 4.872], [1.091, 1.134, 11.021], [5.388, 9.132, 2.816], [6.013, 6.469, 3.802], [3.103, 10.826, 2.646], [9.634, 3.384, 3.001], [2.25, 6.127, 11.454], [4.204, 2.973, 5.357], [5.498, 3.8, 7.885], [1.801, 1.422, 5.046], [5.982, 0.219, 11.072], [0.984, 7.109, 8.81], [11.115, 2.953, 10.237], [4.478, 4.788, 10.639], [6.382, 2.019, 3.507], [3.773, 2.201, 10.03], [5.912, 11.853, 1.883]], "W": [[2.999, 8.117, 1.139], [7.098, 4.439, 2.099], [11.176, 1.021, 3.833], [3.472, 7.25, 3.774], [4.713, 5.851, 1.264], [3.514, 0.65, 0.366], [9.629, 4.65, 5.966], [8.664, 5.981, 3.758], [11.32, 5.519, 3.553], [3.812, 1.437, 7.415], [8.188, 7.683, 10.361], [2.963, 8.635, 10.344], [0.532, 8.83, 6.684], [0.815, 7.604, 4.118], [11.4, 10.924, 11.679], [9.777, 8.794, 0.326], [6.588, 3.225, 10.406], [10.618, 10.954, 2.217], [0.752, 3.052, 2.906], [7.672, 8.495, 4.488], [11.942, 4.372, 0.764], [11.424, 0.265, 6.514], [2.558, 6.992, 6.328], [1.968, 10.555, 11.916], [10.07, 7.697, 5.538], [3.516, 11.506, 9.534], [7.028, 3.969, 5.057], [0.058, 6.015, 6.187], [7.233, 5.52, 11.569], [9.841, 6.075, 1.259], [9.201, 3.884, 11.949], [10.343, 10.008, 7.393], [10.725, 0.132, 9.415], [6.889, 11.195, 4.871], [3.134, 9.158, 7.845], [7.625, 2.052, 0.848], [2.22, 4.255, 7.278], [6.384, 6.472, 8.831], [4.402, 4.312, 3.212], [6.973, 9.54, 11.95], [11.546, 4.542, 8.181], [4.385, 0.073, 4.805], [1.583, 4.052, 9.948], [2.039, 4.805, 4.662], [9.893, 6.886, 8.019], [5.116, 2.769, 0.774], [3.017, 9.53, 5.122], [4.49, 10.093, 0.054], [6.412, 1.531, 6.267], [8.964, 1.657, 5.258], [5.262, 7.403, 11.292], [5.43, 10.93, 7.332], [4.725, 5.574, 5.975], [3.51, 1.73, 2.853], [10.169, 8.27, 2.985], [1.825, 5.744, 2.202], [6.23, 1.106, 8.721], [1.078, 0.441, 1.875], [3.776, 6.59, 8.727], [5.544, 9.19, 9.342], [10.543, 8.933, 9.68], [8.064, 10.007, 2.397], [8.465, 11.964, 7.321], [8.632, 0.568, 2.869]]}}, "run_times": ["melt and quench on the learned potential PET-MAD-S 1.6, 6 runs (100 atoms): 5,080 to 9,577 s each on 4 vCPUs (AMD EPYC, Intel Xeon).", "tight r²SCAN relaxation in our DFT code, 6 runs (100 atoms): 35 to 215 s each on 16 vCPUs (AMD EPYC, Intel Xeon).", "r²SCAN relaxations in our DFT code at a strain of each sign, 26 runs (100 atoms): 67 to 193 s each on 16 vCPUs (AMD EPYC, Intel Xeon)."]}